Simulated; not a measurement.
{"conductor": "RuAl (CsCl type)", "boundary": "Σ3 (112)[1-10] symmetric tilt boundary", "disorientation_deg": 60.0, "guest": "P in place of Al", "series": ["The resistance that guests add to the Σ3 (112)[1-10] symmetric tilt boundary of RuAl (CsCl type)", "The resistance that P adds to conductors' grain boundaries"], "method": "Landauer transmission at zero bias between two semi-infinite perfect crystals, from plane-wave PAW DFT in our DFT code, in r²SCAN, PBEsol and LAK (the meta-GGA of Lebeda, Aschebrock and Kümmel), all on one structure. The junction's potential comes from a slab of 78 atoms, with about 15 Å or more of each crystal, k-points that span 38 Å or more, a Gaussian smearing of 0.1 eV and no search for lower electronic states. Each crystal's potential comes from a bulk run of its own. The plane waves fade out smoothly around 450 eV in r²SCAN, 360 eV in PBEsol and 570 eV in LAK. The conductance per area, G, is averaged over the electrons' energies at 300 K, with the atoms at rest, and is summed over 846 inequivalent k-points in r²SCAN, which the program refined. With G₁ and G₂ the perfect crystals' ballistic conductances, the specific resistance is 1/G − (1/G₁ + 1/G₂)/2, a formula that takes the arriving electrons' directions to be randomised. 1 fΩ m² is 10⁻¹⁵ Ω m². Those sizes and methods are of the cell with 4.59 guests per nm². The clean boundary has the same cutoffs, in its own repeat.", "structure_found_by": "The clean boundary is flat, ordered and at 0 K. 1,492 trials on interatomic potentials, ranked by the learned potential PET-MAD, proposed its forms, at the crystal's own composition. r²SCAN relaxed the best in a periodic bicrystal, whose boundaries are about 14 Å apart, and this is the lowest that ended soundly, or the simplest that ties with it. It was then set between two perfect crystals at r²SCAN's lattice, which were held at the offset of that bicrystal's grains, and r²SCAN relaxed the 18 Å between them again, in a slab with about 7 Å or more of each. At 1.15 guests per nm², a learned potential proposed the guest's sites, r²SCAN relaxed 3 of them, and the lowest sound one was taken. Each denser cell starts from that site in a smaller repeat, with no new search, so it needn't be the lowest form at its coverage, and whether it would form wasn't calculated. Every cell was relaxed as a bicrystal with guests at one of its two boundaries, whose grains could part and slide, and then between perfect crystals as the clean one was. The guests are an ordered array, and not a random one. The dilute guest had no moment over 0.1 μB, so no cell has spin.", "tests": "On 15 ordered grain boundaries in 11 conductors, 25 Å of each crystal in the slab changed the resistance by at most 0.5%. Relaxing a region about 10 Å thicker around each of those boundaries changed its resistance by at most 2%. As a second code, SIESTA with TBtrans repeated 200 of our smaller ordered boundaries in PBEsol, on the same structures and by the same formula. Of those, 95 had a guest, and 183 were drawn at random. It gave no result on 2 more. Our DFT code's whole resistance differed from SIESTA's by a median 1.3%, and by at most 20%. In seven null tests, in which the guest was the host's own atom in a shaken supercell, the resistance came within 1.5% of the clean boundary's, and our margin for a real change is twice that. Without the refined run, what the guests add in the main method moved by a median 0.2% of the clean boundary's resistance, and by at most 3%, in 51 cells of 19 cases. A null test at copper's coherent twin was then 3.6% off, so without that run the margin is 7% at a boundary that reflects under a tenth.", "lab_check": "We found no usable measurement of what a known amount of an impurity adds to a boundary's resistance. On elemental metals' clean boundaries this method missed its lab check, as in earlier studies, since real polycrystals resisted up to several times as much.", "the_dilute_site": {"about": "In r²SCAN, PBEsol and RPBE, on r²SCAN's structures, scaled to each method's lattice, at a fixed length and at 0 K. A negative energy favours the boundary over the guest's lowest such site in the bulk. In 20 tests, twice the area moved such an energy by about 0.04 eV on average (3 to 6% of the mean size), and by 0.2 eV at most. The lab check above isn't of these energies.", "sort": "in place of Al", "distance_from_the_boundary's_plane_A": 1.44, "segregation_energy_eV": {"r²SCAN": 0.06, "PBEsol": 0.06, "RPBE": 0.01}}, "by_coverage": [{"guests_per_nm2": 1.15, "guests'_spacing_along_their_rows_and_between_those_A": [9.9, 8.8], "doubts": ["Some of these results are doubtful; see the notes after them."], "results": {"r²SCAN": {"specific_resistance_fOhm_m2": 0.657, "conductance_per_fOhm_m2": 0.7185, "perfect_crystal's_ballistic_conductance_per_fOhm_m2": 1.36, "percent_of_channels_reflected": 47.2, "program's_estimate_of_the_k_sum's_error_in_the_conductance_percent": 0.8}, "PBEsol": {"specific_resistance_fOhm_m2": 0.623, "conductance_per_fOhm_m2": 0.7376, "perfect_crystal's_ballistic_conductance_per_fOhm_m2": 1.37, "percent_of_channels_reflected": 46.0, "program's_estimate_of_the_k_sum's_error_in_the_conductance_percent": 0.8}, "LAK": {"specific_resistance_fOhm_m2": 0.699, "conductance_per_fOhm_m2": 0.6983, "perfect_crystal's_ballistic_conductance_per_fOhm_m2": 1.36, "percent_of_channels_reflected": 48.8, "program's_estimate_of_the_k_sum's_error_in_the_conductance_percent": 0.7}}, "clean_boundary's_specific_resistance_fOhm_m2": {"r²SCAN": 0.655, "PBEsol": 0.622, "LAK": 0.697}, "added_resistance_fOhm_m2": {"r²SCAN": 0.002, "PBEsol": 0.001, "LAK": 0.002}, "added_as_percent_of_the_clean": {"r²SCAN": 0, "PBEsol": 0, "LAK": 0}, "agreement": "The change is within our margin of 3% in every method.", "in_r²SCAN": {"guest's_neighbours_within_1.25_times_its_shortest_bonds_A": {"Ru": [2.37, 2.41, 2.41, 2.41, 2.53, 2.61, 2.61], "Al": [2.76, 2.95, 2.95, 2.98]}, "widening_over_the_clean_boundary_A": -0.01, "grains'_slide_from_the_start_A": 0.04, "largest_change_in_a_distance_under_3.5_A_from_the_start_A": 0.01, "guest's_Bader_charge_e": -0.39}, "notes_on_the_results": {"doubts": ["In r²SCAN and PBEsol and LAK this cell or the clean one lacks the second, refined self-consistent run, so their difference is less sure."]}}, {"guests_per_nm2": 2.29, "guests'_spacing_along_their_rows_and_between_those_A": [6.7, 6.5], "doubts": ["Some of these results are doubtful; see the notes after them."], "results": {"r²SCAN": {"specific_resistance_fOhm_m2": 0.716, "conductance_per_fOhm_m2": 0.6912, "perfect_crystal's_ballistic_conductance_per_fOhm_m2": 1.37, "percent_of_channels_reflected": 49.5, "program's_estimate_of_the_k_sum's_error_in_the_conductance_percent": 0.7}, "PBEsol": {"specific_resistance_fOhm_m2": 0.685, "conductance_per_fOhm_m2": 0.7061, "perfect_crystal's_ballistic_conductance_per_fOhm_m2": 1.37, "percent_of_channels_reflected": 48.4, "program's_estimate_of_the_k_sum's_error_in_the_conductance_percent": 0.7}, "LAK": {"specific_resistance_fOhm_m2": 0.752, "conductance_per_fOhm_m2": 0.6735, "perfect_crystal's_ballistic_conductance_per_fOhm_m2": 1.36, "percent_of_channels_reflected": 50.7, "program's_estimate_of_the_k_sum's_error_in_the_conductance_percent": 0.6}}, "clean_boundary's_specific_resistance_fOhm_m2": {"r²SCAN": 0.655, "PBEsol": 0.622, "LAK": 0.697}, "added_resistance_fOhm_m2": {"r²SCAN": 0.06, "PBEsol": 0.063, "LAK": 0.055}, "added_as_percent_of_the_clean": {"r²SCAN": 9, "PBEsol": 10, "LAK": 8}, "agreement": "All 3 methods with a value have it raise the resistance, by 8% to 10%.", "in_r²SCAN": {"guest's_neighbours_within_1.25_times_its_shortest_bonds_A": {"Ru": [2.37, 2.42, 2.42, 2.42, 2.53, 2.59, 2.59], "Al": [2.75, 2.95, 2.95, 2.99]}, "widening_over_the_clean_boundary_A": -0.02, "grains'_slide_from_the_start_A": 0.11, "largest_change_in_a_distance_under_3.5_A_from_the_start_A": 0.19, "guest's_Bader_charge_e": -0.39}, "notes_on_the_results": {"doubts": ["In r²SCAN and PBEsol and LAK this cell or the clean one lacks the second, refined self-consistent run, so their difference is less sure."]}}, {"guests_per_nm2": 4.59, "guests'_spacing_along_their_rows_and_between_those_A": [4.2, 5.2], "doubts": ["Some of these results are doubtful; see the notes after them."], "results": {"r²SCAN": {"specific_resistance_fOhm_m2": 0.852, "conductance_per_fOhm_m2": 0.6316, "perfect_crystal's_ballistic_conductance_per_fOhm_m2": 1.37, "percent_of_channels_reflected": 53.8, "program's_estimate_of_the_k_sum's_error_in_the_conductance_percent": 0.8}, "PBEsol": {"specific_resistance_fOhm_m2": 0.825, "conductance_per_fOhm_m2": 0.6426, "perfect_crystal's_ballistic_conductance_per_fOhm_m2": 1.37, "percent_of_channels_reflected": 53.0, "program's_estimate_of_the_k_sum's_error_in_the_conductance_percent": 0.6}, "LAK": {"specific_resistance_fOhm_m2": 0.877, "conductance_per_fOhm_m2": 0.6211, "perfect_crystal's_ballistic_conductance_per_fOhm_m2": 1.36, "percent_of_channels_reflected": 54.5, "program's_estimate_of_the_k_sum's_error_in_the_conductance_percent": 0.7}}, "clean_boundary's_specific_resistance_fOhm_m2": {"r²SCAN": 0.655, "PBEsol": 0.622, "LAK": 0.697}, "added_resistance_fOhm_m2": {"r²SCAN": 0.196, "PBEsol": 0.203, "LAK": 0.18}, "added_as_percent_of_the_clean": {"r²SCAN": 30, "PBEsol": 33, "LAK": 26}, "agreement": "All 3 methods with a value have it raise the resistance, by 26% to 33%.", "in_r²SCAN": {"guest's_neighbours_within_1.25_times_its_shortest_bonds_A": {"Ru": [2.35, 2.44, 2.44, 2.51, 2.63, 2.63, 2.66], "Al": [2.7, 2.92]}, "widening_over_the_clean_boundary_A": -0.05, "grains'_slide_from_the_start_A": 0.1, "largest_change_in_a_distance_under_3.5_A_from_the_start_A": 0.11, "guest's_Bader_charge_e": -0.44}, "notes_on_the_results": {"doubts": ["In r²SCAN and PBEsol and LAK this cell or the clean one lacks the second, refined self-consistent run, so their difference is less sure."]}}], "the_boundary": {"about": "In r²SCAN, for the clean boundary in the periodic bicrystal. A bond joins unlike atoms within 3.23 Å. An atom is disturbed if its neighbours lie, as a root mean square, over a tenth of the shortest bond from their places in either grain.", "lattice_constants_A": [2.983, 2.983, 2.983], "energy_J_m2": 0.633, "excess_volume_A3_per_A2": 0.14, "repeat's_area_A2": 21.8, "the_boundary's_plane_is": "a mirror", "disturbed_atoms_per_nm2": 27.5, "net_bonds_missing_per_nm2": 9.2, "shortest_distances_A": {"bicrystal": {"Al–Al": 2.72, "Al–Ru": 2.53, "Ru–Ru": 2.51}, "bulk": {"Al–Al": 2.98, "Al–Ru": 2.58, "Ru–Ru": 2.98}}}, "structure_at_4.59_guests_per_nm2": {"guest's_place_among_the_atoms_between_counted_from_0": 12, "repeat_in_the_plane_A": [[4.2186, 0.0, 0.0], [0.0, 5.1668, 0.0]], "lower_crystal": {"fills_the_heights_below_A": 4.33, "vectors_A": [[4.2186, 0.0, 0.0], [0.0, 5.1668, 0.0], [-2.1093, 1.7223, 1.2178]], "atoms_A": [["Ru", 3.164, 1.726, 6.157], ["Al", 3.164, 2.587, 8.592]]}, "atoms_between_A": [["Al", 1.055, 2.576, 4.936], ["Ru", 1.055, -0.005, 4.936], ["Al", 3.164, 4.303, 6.161], ["Ru", 3.164, 1.72, 6.159], ["Al", 1.055, 0.856, 7.369], ["Ru", 1.055, 3.426, 7.373], ["Ru", 3.164, 0.017, 8.59], ["Al", 3.164, 2.597, 8.617], ["Al", 1.055, 4.345, 9.723], ["Ru", 1.055, 1.771, 9.902], ["Al", 3.164, 0.791, 10.972], ["Ru", 3.164, 3.415, 11.147], ["P", 1.055, 2.629, 12.089], ["Ru", 1.055, 5.137, 12.205], ["Ru", 3.165, 1.784, 13.417], ["Al", 3.164, 4.416, 13.575], ["Ru", 1.055, 0.173, 14.785], ["Al", 1.055, 2.728, 14.792], ["Ru", 3.165, 3.579, 15.935], ["Al", 3.165, 1.005, 15.988], ["Al", 1.055, 4.406, 17.208], ["Ru", 1.055, 1.831, 17.209], ["Al", 3.165, 2.698, 18.399], ["Ru", 3.165, 0.107, 18.407], ["Ru", 1.055, 3.546, 19.634], ["Al", 1.055, 0.963, 19.632], ["Al", 3.165, 4.42, 20.844], ["Ru", 3.165, 1.836, 20.845], ["Al", 1.055, 2.691, 22.068], ["Ru", 1.055, 0.11, 22.066]], "upper_crystal": {"fills_the_heights_above_A": 22.674, "vectors_A": [[-4.2186, 0.0, 0.0], [0.0, -5.1668, 0.0], [2.1093, -1.7223, 1.2178]], "atoms_A": [["Ru", 3.165, 1.834, 20.847], ["Al", 3.165, 0.973, 23.283]]}}, "notes_on_the_results": {"doubts": ["In r²SCAN the guest hardly binds to this boundary, if at all, so it wouldn't gather there. Its site lies 1.4 Å from the plane."]}, "run_times": ["r²SCAN relaxation between two leads, in our DFT code (54 atoms): 11 s on one H200.", "r²SCAN relaxation of a bicrystal and its third vector, in our DFT code, 2 runs (88 to 176 atoms): 114 to 121 s each on 32 vCPUs (AMD EPYC, Intel Xeon).", "r²SCAN relaxation of a bicrystal and its third vector, in our DFT code, 2 runs (88 to 176 atoms): 8 to 10 s each on one H200.", "r²SCAN relaxation between two leads, in our DFT code, 3 runs (54 to 216 atoms): 66 to 90 s each on 32 vCPUs (AMD EPYC).", "r²SCAN transmission in our DFT code (312 atoms): 130 s on one H100.", "PBEsol transmission in our DFT code (312 atoms): 153 s on one H100.", "LAK transmission in our DFT code (312 atoms): 195 s on one H100.", "r²SCAN transmission in our DFT code, 3 runs (78 to 156 atoms): 172 to 1,846 s each on 32 vCPUs (AMD EPYC, Intel Xeon).", "PBEsol transmission in our DFT code, 3 runs (78 to 156 atoms): 302 to 945 s each on 32 vCPUs (AMD EPYC, Intel Xeon).", "LAK transmission in our DFT code, 3 runs (78 to 156 atoms): 343 to 2,452 s each on 32 vCPUs (AMD EPYC, Intel Xeon).", "r²SCAN relaxation of a bicrystal and its third vector, in our DFT code, 2 runs (44 atoms): 29 to 56 s each on 16 vCPUs (AMD EPYC)."]}